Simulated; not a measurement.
{"formula": "Ga(SO4)F", "space_group": "P-1", "property": "dielectric response", "method": {"name": "r²SCAN perturbation theory, at 0 K", "program": "dft", "known_error": "In our tests against measurements, in r²SCAN, electronic permittivities of main-group and closed-shell compounds were typically 4% too high (65 crystals), and static ones under 20 were 4% off (85, mostly measured at room temperature)."}, "notes": ["The indices and the reflectance, at normal incidence, hold well below the gap and above the vibrations, and the polarisability is by Clausius and Mossotti's relation. A single permittivity is a mean over directions, and the single index and the reflectance follow from the mean electronic permittivity. The principal indices are listed lowest first, and the birefringence is their spread.", "Tensors have x along a and y in the plane of a and b, and a Born tensor is that of the atom at its site's listed position, with a row for each direction of the field. An element's sites are numbered in the structure's order.", "The listed frequencies are harmonic, at Γ and transverse, with each degenerate set given once. Stability away from Γ wasn't calculated.", "The remaining notes are on the crystal's structure and ground state.", "The gap in r²SCAN is typically 20 to 30% too narrow, by our tests."], "structure": {"cell": {"a": 5.101, "b": 5.053, "c": 7.24, "alpha": 67.61, "beta": 68.44, "gamma": 83.83}, "sites": [["Ga", "1a", 0, 0, 0], ["Ga", "1g", 0, 0.5, 0.5], ["S", "2i", 0.3595, 0.0698, 0.2616], ["O", "2i", 0.2403, 0.2016, 0.4229], ["O", "2i", 0.2159, 0.1703, 0.1045], ["O", "2i", 0.3392, 0.8433, 0.8468], ["O", "2i", 0.3325, 0.7541, 0.369], ["F", "2i", 0.0627, 0.351, 0.7628]], "relaxed_in": "r²SCAN", "starting_structure": "a calculated one from the Open Quantum Materials Database"}, "values": {"static_permittivity": 6.61, "electronic_permittivity": 2.62, "ionic_permittivity": 3.99, "refractive_index": 1.62, "principal_refractive_indices": [1.591, 1.617, 1.647], "birefringence": 0.056, "reflectance_below_the_gap": 0.056, "electronic_polarisability_Å3_per_formula_unit": 6.71, "static_permittivity_tensor": [[6.73, -0.23, -0.45], [-0.23, 6.18, 0.73], [-0.45, 0.73, 6.93]], "electronic_permittivity_tensor": [[2.64, 0, -0.07], [0, 2.59, 0.06], [-0.07, 0.06, 2.62]], "born_charges_e": [{"site": "Ga1", "mean": 3.51, "tensor": [[4.14, -0.32, -0.07], [0.02, 2.74, 0.05], [0.17, 0.43, 3.66]]}, {"site": "Ga2", "mean": 3.49, "tensor": [[2.89, -0.03, -0.07], [0.04, 4.13, -0.38], [-0.48, 0.24, 3.45]]}, {"site": "S", "mean": 3.77, "tensor": [[3.83, 0.26, -0.21], [-0.13, 3.64, 0.72], [-0.07, -0.19, 3.84]]}, {"site": "O1", "mean": -1.59, "tensor": [[-1.0, 0.3, 0.24], [0.33, -2.18, -1.02], [0.25, -0.84, -1.58]]}, {"site": "O2", "mean": -1.5, "tensor": [[-1.98, -0.19, -0.76], [-0.26, -0.97, -0.25], [-0.83, -0.14, -1.57]]}, {"site": "O3", "mean": -1.55, "tensor": [[-2.32, 0.13, 0.81], [0.25, -0.95, -0.22], [0.81, -0.12, -1.38]]}, {"site": "O4", "mean": -1.47, "tensor": [[-1.12, -0.42, 0.29], [-0.29, -2.0, 0.56], [0.26, 0.68, -1.3]]}, {"site": "F", "mean": -1.15, "tensor": [[-0.93, 0.1, -0.29], [0.08, -0.98, 0.37], [-0.25, 0.29, -1.55]]}], "infrared_active_frequencies_cm-1": [119, 139, 185, 197, 230, 233, 239, 277, 310, 345, 398, 453, 515, 535, 604, 629, 660, 1053, 1115, 1141, 1146], "permittivity_that_each_adds": [0.01, 0.1, 0.37, 0.53, 0.64, 0.17, 0.46, 0.39, 0.35, 0.14, 0.05, 0.02, 0.02, 0.17, 0.04, 0.02, 0.02, 0.02, 0.13, 0.16, 0.19], "other_optical_frequencies_cm-1": [76, 137, 166, 238, 262, 281, 282, 312, 434, 489, 503, 612, 631, 653, 1056, 1083, 1099, 1205], "highest_polar_longitudinal_frequency_cm-1": 1269}, "ground_state": {"method": "r²SCAN", "program": "dft", "energy_above_hull_meV_per_atom": 0, "magnetic_order": "none"}, "notes_on_the_results": {"notes": ["Of the 3.99 that the ions add to the mean permittivity, 0.64 comes from the vibration at 230 cm⁻¹ (kinetic energy 63% F and 30% Ga), 0.53 from that at 197 cm⁻¹ (48% Ga and 48% O) and 0.46 from that at 239 cm⁻¹ (44% Ga, 33% F and 21% O). The lowest vibration that adds 0.1 or more is at 139 cm⁻¹ (60% O and 34% Ga), and adds 0.10. The polar vibrations' mean frequency, weighted by what each adds and taken over inverse squares, is 248 cm⁻¹.", "The lowest optical vibration's kinetic energy is 83% O and 10% S, and the highest one's 58% O and 40% S.", "The structure's symmetry forbids piezoelectricity."]}, "run_times": {"this_property": ["r²SCAN DFPT Γ-point phonons, permittivity and Born charges with their ground state (14 atoms, 72 k-points, further k-points of its own for the field's response): 30 s on 16 vCPUs (Intel Xeon)."]}}